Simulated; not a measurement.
{"material": "amorphous Si₀.₉B₀.₁O₁.₉₅ on InAs", "family": "amorphous insulators on silicon, germanium and other cubic channels", "design": {"channel": "InAs", "host": "Si", "guest": "B", "share": 0.1, "nitrogen": 0}, "what": "one periodic stack of amorphous Si₀.₉B₀.₁O₁.₉₅ and InAs(001), with two interfaces", "formula": "In48As40B6O127Si53", "method": "A stack is periodic, with two abrupt interfaces on InAs(001), and has no native oxide, interlayer, hydrogen or fixed charge. Both of the channel's faces end in In. The insulator has just enough extra anions to take the electrons of the faces' cut bonds. The insulator was melted and quenched between the faces by the learned potential PET-MAD, with every mass set to 25 u, under restraints that keep the channel whole, its back bonds free of anions, the anions apart and the film unpolarised. Then r²SCAN relaxed it for up to about eight steps at one k-point, with the channel's inner planes held, and lined up the two sides by the potentials at their atoms. The insulator's edges are medians over 6 cells of the glass alone, which PET-MAD quenched and r²SCAN relaxed. They are from PBE0 with 1/ε∞ of exact exchange, in one snapshot of PET-MAD's zero-point and 300 K vibrations. The channel's edges are HSE06's at r²SCAN's lattice, with the valence edge raised as spin–orbit coupling raises r²SCAN's. The code is our DFT code, but for the channel's lattice and spin–orbit shift and the glass's ε∞, which are VASP's.", "check_against_measurements": {"summary": "This method failed its check, against internal photoemission from one group on 12 channels and photoemission from seven groups on silicon. Between channels, a change in the insulator's conduction edge over the channel's valence edge was 0.68 eV off (root mean square), where 0.5 was allowed and predicting no change gives 0.70. A change of insulator was 0.69 eV off for electrons, against 0.64, and 0.87 for holes, against 0.92. Without silica, both were about twice as far off as predicting no change. Against internal photoemission, the conduction edges of insulators other than silica lay 0.5 eV too low on silicon, on average, and 0.5 eV too high on germanium. Barriers for holes were 0.7 eV too high on average, and Al₂O₃'s and HfO₂'s on silicon 0.9 to 2.3 eV too high. Nine of the alloy channels weren't compared, SiGe among them. The channel's gap, which the barrier for electrons subtracts, is unchecked, as are the density, the permittivity and the bonds.", "properties": {}}, "caveats": ["The potential feels no long-range field, and it sets where the ions near the interface end up, and so the interface's dipole. Melting eight pairs again in r²SCAN moved their mean barriers by up to 0.7 eV, and the standard errors leave that out.", "A stack has a gap if r²SCAN gives it over 0.3 eV at its one k-point. The others are averaged in, and the mean is unsound if they are the majority.", "By our own rule, a cell is partly crystallised if its cations' strongest Bragg peak is over half a perfect crystal's. Glassy ones have 0.15 to 0.4 of it, and some lie between.", "The hybrid's gaps of these glasses can miss those of real films by about 2 eV either way. Silica's is 9.9 eV against a measured 8.9 (Afanas'ev and Stesmans, 2000)."], "this_stack": {"electron_barrier_ev": 6.368, "hole_barrier_ev": 3.416, "r2scan_gap_at_one_k_point_ev": 0.139}, "mean_of_all_stacks": {"electron_barrier_ev": 5.255, "hole_barrier_ev": 4.529, "percent_with_a_gap": 80.0}, "partly_crystallised": false, "strongest_bragg_peak_of_the_cations": 0.16, "mean_atom_of_the_channel_faces": {"bonds_to_insulator_anions": 2.0, "bonds_to_insulator_cations": 0.125, "bonds_along_the_face": 0.0, "share_with_under_four_bonds": 0.062}, "largest_force_left_ev_angstrom": 0.074, "quench_ps": 13.8, "structure_from_learned_potential": {"lattice_angstrom": [[12.219, 0.0, 0.0], [0.0, 12.219, 0.0], [0.0, 0.0, 35.485]], "sites_fractional": [["In", 0.032, 0.0134, 0.4346], ["In", 0.2136, 0.251, 0.4196], ["In", 0.9688, 0.4969, 0.4271], ["In", 0.2558, 0.7552, 0.4329], ["In", 0.4824, 0.9909, 0.4158], ["In", 0.7629, 0.2496, 0.4352], ["In", 0.5287, 0.5069, 0.436], ["In", 0.7075, 0.7304, 0.4372], ["As", 0.1051, 0.3919, 0.3829], ["As", 0.3596, 0.1324, 0.3811], ["As", 0.1207, 0.8662, 0.3891], ["As", 0.3776, 0.6164, 0.3928], ["As", 0.6231, 0.3622, 0.3893], ["As", 0.8806, 0.1214, 0.3905], ["As", 0.6245, 0.867, 0.3848], ["As", 0.8494, 0.631, 0.3864], ["In", 0.9905, 0.2448, 0.3436], ["In", 0.2413, 0.9905, 0.3432], ["In", 0.9905, 0.7454, 0.3453], ["In", 0.2534, 0.5049, 0.3444], ["In", 0.499, 0.2505, 0.343], ["In", 0.754, 0.0038, 0.3452], ["In", 0.4932, 0.743, 0.3441], ["In", 0.7423, 0.4921, 0.3441], ["As", 0.125, 0.125, 0.3013], ["As", 0.375, 0.375, 0.3013], ["As", 0.125, 0.625, 0.3013], ["As", 0.375, 0.875, 0.3013], ["As", 0.625, 0.125, 0.3013], ["As", 0.875, 0.375, 0.3013], ["As", 0.625, 0.625, 0.3013], ["As", 0.875, 0.875, 0.3013], ["In", 0.0, 0.0, 0.2582], ["In", 0.25, 0.25, 0.2582], ["In", 0.0, 0.5, 0.2582], ["In", 0.25, 0.75, 0.2582], ["In", 0.5, 0.0, 0.2582], ["In", 0.75, 0.25, 0.2582], ["In", 0.5, 0.5, 0.2582], ["In", 0.75, 0.75, 0.2582], ["As", 0.125, 0.375, 0.2152], ["As", 0.375, 0.125, 0.2152], ["As", 0.125, 0.875, 0.2152], ["As", 0.375, 0.625, 0.2152], ["As", 0.625, 0.375, 0.2152], ["As", 0.875, 0.125, 0.2152], ["As", 0.625, 0.875, 0.2152], ["As", 0.875, 0.625, 0.2152], ["In", 0.0, 0.25, 0.1722], ["In", 0.25, 0.0, 0.1722], ["In", 0.0, 0.75, 0.1722], ["In", 0.25, 0.5, 0.1722], ["In", 0.5, 0.25, 0.1722], ["In", 0.75, 0.0, 0.1722], ["In", 0.5, 0.75, 0.1722], ["In", 0.75, 0.5, 0.1722], ["As", 0.125, 0.125, 0.1291], ["As", 0.375, 0.375, 0.1291], ["As", 0.125, 0.625, 0.1291], ["As", 0.375, 0.875, 0.1291], ["As", 0.625, 0.125, 0.1291], ["As", 0.875, 0.375, 0.1291], ["As", 0.625, 0.625, 0.1291], ["As", 0.875, 0.875, 0.1291], ["In", 0.0091, 0.9922, 0.0895], ["In", 0.2517, 0.2508, 0.0838], ["In", 0.002, 0.5044, 0.0861], ["In", 0.2522, 0.7486, 0.0853], ["In", 0.4902, 0.0069, 0.0881], ["In", 0.7556, 0.244, 0.0905], ["In", 0.497, 0.5023, 0.0871], ["In", 0.7585, 0.7447, 0.0892], ["As", 0.1416, 0.3966, 0.0407], ["As", 0.3863, 0.1289, 0.0373], ["As", 0.1229, 0.8741, 0.0418], ["As", 0.3907, 0.636, 0.0424], ["As", 0.6314, 0.3698, 0.0488], ["As", 0.8997, 0.1371, 0.0526], ["As", 0.6365, 0.8881, 0.0545], ["As", 0.8931, 0.6457, 0.0427], ["In", 0.9857, 0.2951, 0.0078], ["In", 0.2461, 0.0033, 0.0007], ["In", 0.9929, 0.7851, 0.9895], ["In", 0.2785, 0.5148, 0.9949], ["In", 0.5646, 0.2256, 0.0007], ["In", 0.774, 0.0058, 0.0153], ["In", 0.5537, 0.7425, 0.0095], ["In", 0.7606, 0.5049, 0.0148], ["O", 0.8703, 0.3652, 0.708], ["O", 0.216, 0.4734, 0.5931], ["O", 0.6065, 0.8891, 0.5709], ["O", 0.6364, 0.4486, 0.4766], ["O", 0.617, 0.7956, 0.7683], ["O", 0.0751, 0.7763, 0.8423], ["O", 0.2699, 0.26, 0.4722], ["O", 0.2422, 0.1826, 0.7404], ["B", 0.6912, 0.9267, 0.5484], ["O", 0.2734, 0.5038, 0.8438], ["O", 0.4396, 0.9927, 0.5433], ["Si", 0.8058, 0.0803, 0.6458], ["O", 0.5078, 0.6874, 0.5956], ["Si", 0.7466, 0.8307, 0.9506], ["Si", 0.74, 0.2773, 0.6006], ["Si", 0.4202, 0.3367, 0.9383], ["O", 0.9251, 0.7787, 0.4691], ["O", 0.3947, 0.2704, 0.6984], ["O", 0.2235, 0.1722, 0.8612], ["O", 0.1136, 0.1579, 0.5239], ["O", 0.493, 0.8471, 0.8248], ["O", 0.0582, 0.2663, 0.721], ["O", 0.4811, 0.7877, 0.5226], ["Si", 0.6163, 0.6251, 0.5815], ["O", 0.4649, 0.4127, 0.8351], ["Si", 0.5858, 0.6251, 0.8667], ["O", 0.4494, 0.1893, 0.7633], ["O", 0.282, 0.8475, 0.8312], ["Si", 0.848, 0.4826, 0.6875], ["Si", 0.8185, 0.1795, 0.9519], ["Si", 0.9119, 0.6626, 0.4904], ["O", 0.7894, 0.6075, 0.4765], ["Si", 0.2546, 0.5265, 0.6329], ["Si", 0.6173, 0.8143, 0.813], ["O", 0.7342, 0.6838, 0.5849], ["O", 0.0592, 0.1035, 0.7688], ["B", 0.2079, 0.9764, 0.9197], ["O", 0.3229, 0.4317, 0.6535], ["O", 0.5229, 0.435, 0.6752], ["Si", 0.2728, 0.6391, 0.5179], ["O", 0.9172, 0.7993, 0.5955], ["O", 0.6079, 0.2849, 0.8743], ["O", 0.0899, 0.3267, 0.8852], ["B", 0.919, 0.0654, 0.5825], ["Si", 0.3047, 0.5591, 0.7539], ["O", 0.3714, 0.8899, 0.7604], ["O", 0.0631, 0.5003, 0.8433], ["O", 0.8338, 0.3645, 0.588], ["Si", 0.5488, 0.4015, 0.8706], ["O", 0.8989, 0.6821, 0.5351], ["Si", 0.1517, 0.7407, 0.7329], ["Si", 0.5092, 0.665, 0.5072], ["Si", 0.0138, 0.771, 0.8011], ["O", 0.8596, 0.0664, 0.796], ["O", 0.0408, 0.7173, 0.9414], ["Si", 0.96, 0.1528, 0.7935], ["Si", 0.5678, 0.1607, 0.8657], ["O", 0.0644, 0.643, 0.7253], ["O", 0.4567, 0.6176, 0.8568], ["O", 0.7251, 0.199, 0.4871], ["O", 0.9098, 0.9728, 0.4692], ["O", 0.3139, 0.1509, 0.5259], ["O", 0.9885, 0.1547, 0.5896], ["O", 0.7368, 0.4954, 0.9361], ["O", 0.5768, 0.1504, 0.821], ["O", 0.3046, 0.6848, 0.5593], ["Si", 0.2118, 0.1535, 0.4929], ["Si", 0.6236, 0.4423, 0.6454], ["O", 0.8229, 0.0733, 0.9264], ["O", 0.3947, 0.5936, 0.5026], ["O", 0.854, 0.9925, 0.8617], ["Si", 0.8405, 0.413, 0.9357], ["O", 0.8824, 0.419, 0.9804], ["O", 0.6846, 0.0235, 0.53], ["O", 0.3925, 0.8462, 0.5917], ["O", 0.8175, 0.4494, 0.5231], ["O", 0.636, 0.5013, 0.8647], ["O", 0.171, 0.9307, 0.8871], ["O", 0.9276, 0.4507, 0.9047], ["O", 0.9258, 0.0439, 0.5441], ["O", 0.9407, 0.1875, 0.9685], ["O", 0.114, 0.7957, 0.7729], ["Si", 0.6854, 0.6151, 0.9425], ["Si", 0.8258, 0.9452, 0.6943], ["O", 0.0476, 0.5962, 0.5946], ["O", 0.7906, 0.2051, 0.6341], ["O", 0.6494, 0.0727, 0.8849], ["Si", 0.0593, 0.9339, 0.6928], ["O", 0.7096, 0.908, 0.821], ["O", 0.4422, 0.1425, 0.879], ["O", 0.2288, 0.7248, 0.4876], ["O", 0.9953, 0.4552, 0.7584], ["O", 0.3856, 0.0424, 0.7156], ["O", 0.1221, 0.5308, 0.9144], ["O", 0.6349, 0.603, 0.9855], ["Si", 0.9415, 0.8183, 0.6396], ["B", 0.4198, 0.9423, 0.729], ["O", 0.8919, 0.064, 0.6806], ["O", 0.8365, 0.4039, 0.4511], ["O", 0.3235, 0.6425, 0.6292], ["O", 0.6153, 0.5251, 0.6103], ["O", 0.2343, 0.6434, 0.9632], ["Si", 0.6667, 0.1536, 0.524], ["O", 0.2338, 0.016, 0.4793], ["Si", 0.3784, 0.7134, 0.5954], ["O", 0.913, 0.2641, 0.7748], ["O", 0.1965, 0.5128, 0.7766], ["O", 0.0152, 0.1814, 0.835], ["O", 0.1637, 0.3312, 0.8156], ["Si", 0.4298, 0.0994, 0.5174], ["Si", 0.8307, 0.7561, 0.5652], ["O", 0.214, 0.7236, 0.8935], ["O", 0.283, 0.0616, 0.9206], ["O", 0.8439, 0.8819, 0.979], ["O", 0.9933, 0.7056, 0.6553], ["O", 0.9245, 0.2619, 0.5275], ["O", 0.7212, 0.151, 0.9843], ["Si", 0.5002, 0.0951, 0.7898], ["O", 0.3532, 0.8967, 0.4428], ["Si", 0.1866, 0.8186, 0.8623], ["O", 0.1537, 0.8408, 0.7038], ["O", 0.3966, 0.5731, 0.7872], ["O", 0.034, 0.9116, 0.6481], ["O", 0.1473, 0.5536, 0.6578], ["O", 0.0215, 0.4264, 0.555], ["Si", 0.3181, 0.1629, 0.8929], ["O", 0.9378, 0.5019, 0.6544], ["O", 0.7418, 0.9199, 0.7298], ["O", 0.7893, 0.292, 0.9298], ["Si", 0.9601, 0.3371, 0.7398], ["Si", 0.1145, 0.5136, 0.5664], ["Si", 0.7633, 0.473, 0.4826], ["Si", 0.0294, 0.5889, 0.6402], ["O", 0.3996, 0.0316, 0.8116], ["O", 0.8479, 0.0197, 0.6066], ["O", 0.4792, 0.4223, 0.9093], ["O", 0.7034, 0.2116, 0.5633], ["B", 0.3305, 0.9823, 0.4664], ["O", 0.9567, 0.6554, 0.7877], ["O", 0.6363, 0.3288, 0.6228], ["Si", 0.3972, 0.5274, 0.8299], ["Si", 0.9004, 0.3768, 0.5486], ["O", 0.5999, 0.6567, 0.9114], ["Si", 0.9679, 0.5836, 0.7485], ["O", 0.1746, 0.554, 0.528], ["O", 0.1742, 0.9406, 0.9545], ["O", 0.5918, 0.6042, 0.5367], ["O", 0.7495, 0.8629, 0.4672], ["O", 0.1103, 0.1509, 0.4523], ["O", 0.8325, 0.8427, 0.6634], ["Si", 0.6166, 0.9053, 0.7411], ["Si", 0.8347, 0.9536, 0.8183], ["O", 0.9164, 0.8591, 0.8048], ["O", 0.5351, 0.1761, 0.5202], ["Si", 0.1174, 0.1497, 0.7306], ["O", 0.3802, 0.3973, 0.9761], ["O", 0.5774, 0.0106, 0.7671], ["Si", 0.4799, 0.8772, 0.5581], ["O", 0.6483, 0.7092, 0.8394], ["O", 0.7793, 0.8603, 0.5438], ["Si", 0.4004, 0.4006, 0.6884], ["Si", 0.7622, 0.0077, 0.8933], ["O", 0.001, 0.5763, 0.4764], ["Si", 0.17, 0.4637, 0.8178], ["O", 0.8616, 0.5755, 0.7208], ["O", 0.7139, 0.0094, 0.6668], ["O", 0.7265, 0.4799, 0.6709], ["O", 0.4269, 0.0452, 0.4733], ["Si", 0.1524, 0.6568, 0.9276], ["Si", 0.9968, 0.1595, 0.5424], ["B", 0.8599, 0.8755, 0.4694], ["O", 0.7377, 0.8873, 0.9101], ["O", 0.785, 0.7031, 0.9456], ["O", 0.9488, 0.9098, 0.7174], ["O", 0.3565, 0.4732, 0.7243], ["O", 0.5088, 0.2433, 0.9491], ["Si", 0.0509, 0.4543, 0.8865], ["O", 0.2695, 0.6762, 0.7364], ["O", 0.6283, 0.8402, 0.9699], ["Si", 0.1217, 0.2494, 0.8488], ["O", 0.5114, 0.8944, 0.7131], ["Si", 0.3675, 0.1708, 0.7275], ["Si", 0.3819, 0.9001, 0.8064], ["O", 0.3179, 0.275, 0.9176], ["O", 0.1163, 0.0532, 0.6999], ["O", 0.5609, 0.666, 0.4642]]}, "structure_after_r2scan": {"lattice_angstrom": [[12.219, 0.0, 0.0], [0.0, 12.219, 0.0], [0.0, 0.0, 35.485]], "sites_fractional": [["In", 0.0325, 0.0116, 0.4333], ["In", 0.2224, 0.2483, 0.4191], ["In", 0.9706, 0.4934, 0.4263], ["In", 0.2547, 0.7501, 0.4325], ["In", 0.4908, 0.9872, 0.4201], ["In", 0.7573, 0.2469, 0.4364], ["In", 0.524, 0.5037, 0.4381], ["In", 0.7089, 0.7265, 0.4372], ["As", 0.1092, 0.3883, 0.3829], ["As", 0.3686, 0.1273, 0.3826], ["As", 0.1213, 0.8636, 0.3887], ["As", 0.3785, 0.6143, 0.3925], ["As", 0.6205, 0.3626, 0.3897], ["As", 0.8786, 0.1222, 0.3908], ["As", 0.6258, 0.8645, 0.3848], ["As", 0.8504, 0.6292, 0.3861], ["In", 0.9902, 0.2443, 0.3442], ["In", 0.2434, 0.991, 0.3445], ["In", 0.9906, 0.7446, 0.3454], ["In", 0.2534, 0.5045, 0.3446], ["In", 0.4997, 0.2501, 0.3431], ["In", 0.7536, 0.0036, 0.3459], ["In", 0.4923, 0.7433, 0.3445], ["In", 0.7412, 0.4906, 0.3448], ["As", 0.125, 0.125, 0.3013], ["As", 0.375, 0.375, 0.3013], ["As", 0.125, 0.625, 0.3013], ["As", 0.375, 0.875, 0.3013], ["As", 0.625, 0.125, 0.3013], ["As", 0.875, 0.375, 0.3013], ["As", 0.625, 0.625, 0.3013], ["As", 0.875, 0.875, 0.3013], ["In", 0.0, 0.0, 0.2582], ["In", 0.25, 0.25, 0.2582], ["In", 0.0, 0.5, 0.2582], ["In", 0.25, 0.75, 0.2582], ["In", 0.5, 0.0, 0.2582], ["In", 0.75, 0.25, 0.2582], ["In", 0.5, 0.5, 0.2582], ["In", 0.75, 0.75, 0.2582], ["As", 0.125, 0.375, 0.2152], ["As", 0.375, 0.125, 0.2152], ["As", 0.125, 0.875, 0.2152], ["As", 0.375, 0.625, 0.2152], ["As", 0.625, 0.375, 0.2152], ["As", 0.875, 0.125, 0.2152], ["As", 0.625, 0.875, 0.2152], ["As", 0.875, 0.625, 0.2152], ["In", 0.0, 0.25, 0.1722], ["In", 0.25, 0.0, 0.1722], ["In", 0.0, 0.75, 0.1722], ["In", 0.25, 0.5, 0.1722], ["In", 0.5, 0.25, 0.1722], ["In", 0.75, 0.0, 0.1722], ["In", 0.5, 0.75, 0.1722], ["In", 0.75, 0.5, 0.1722], ["As", 0.125, 0.125, 0.1291], ["As", 0.375, 0.375, 0.1291], ["As", 0.125, 0.625, 0.1291], ["As", 0.375, 0.875, 0.1291], ["As", 0.625, 0.125, 0.1291], ["As", 0.875, 0.375, 0.1291], ["As", 0.625, 0.625, 0.1291], ["As", 0.875, 0.875, 0.1291], ["In", 0.0117, 0.9897, 0.0881], ["In", 0.255, 0.2457, 0.083], ["In", 0.0059, 0.4997, 0.0848], ["In", 0.2518, 0.7477, 0.084], ["In", 0.494, 0.0033, 0.0874], ["In", 0.7545, 0.2449, 0.0893], ["In", 0.4996, 0.4998, 0.0858], ["In", 0.759, 0.744, 0.0878], ["As", 0.1425, 0.3868, 0.0389], ["As", 0.3889, 0.1204, 0.0353], ["As", 0.1185, 0.8672, 0.0385], ["As", 0.3887, 0.6306, 0.0404], ["As", 0.6306, 0.3649, 0.0451], ["As", 0.8967, 0.1328, 0.0514], ["As", 0.6355, 0.8826, 0.0512], ["As", 0.8905, 0.6368, 0.0407], ["In", 0.986, 0.2836, 0.0051], ["In", 0.2582, 0.9836, 0.9976], ["In", 0.988, 0.7659, 0.9862], ["In", 0.2812, 0.5009, 0.9931], ["In", 0.5649, 0.2162, 0.9975], ["In", 0.776, 0.9996, 0.0124], ["In", 0.5497, 0.7369, 0.0057], ["In", 0.7601, 0.4967, 0.0093], ["O", 0.8733, 0.3481, 0.7045], ["O", 0.2185, 0.4451, 0.5881], ["O", 0.6029, 0.8761, 0.572], ["O", 0.64, 0.4406, 0.4747], ["O", 0.6225, 0.7727, 0.7635], ["O", 0.0848, 0.7585, 0.8399], ["O", 0.2769, 0.2485, 0.472], ["O", 0.2476, 0.1673, 0.735], ["B", 0.6863, 0.9122, 0.5487], ["O", 0.28, 0.4822, 0.8398], ["O", 0.4287, 0.9759, 0.5467], ["Si", 0.8113, 0.0587, 0.6442], ["O", 0.5077, 0.6629, 0.5949], ["Si", 0.7458, 0.8221, 0.948], ["Si", 0.7448, 0.2583, 0.5998], ["Si", 0.4229, 0.3241, 0.9348], ["O", 0.9199, 0.776, 0.4684], ["O", 0.4052, 0.2444, 0.6935], ["O", 0.2236, 0.1578, 0.8584], ["O", 0.1065, 0.1529, 0.5192], ["O", 0.5027, 0.8252, 0.8205], ["O", 0.0601, 0.2468, 0.7167], ["O", 0.4789, 0.7772, 0.5233], ["Si", 0.6197, 0.6083, 0.5805], ["O", 0.4715, 0.39, 0.8317], ["Si", 0.5928, 0.6044, 0.8618], ["O", 0.4533, 0.1656, 0.7591], ["O", 0.2925, 0.8183, 0.8271], ["Si", 0.8483, 0.4665, 0.6853], ["Si", 0.8198, 0.1703, 0.9482], ["Si", 0.9124, 0.6589, 0.4895], ["O", 0.7916, 0.6009, 0.4749], ["Si", 0.2544, 0.4932, 0.6292], ["Si", 0.626, 0.7914, 0.8083], ["O", 0.7352, 0.6709, 0.5847], ["O", 0.0669, 0.0886, 0.7661], ["B", 0.2307, 0.9537, 0.9166], ["O", 0.3234, 0.3975, 0.6486], ["O", 0.5212, 0.4192, 0.6707], ["Si", 0.2758, 0.6219, 0.5162], ["O", 0.9217, 0.785, 0.5936], ["O", 0.6119, 0.2644, 0.8712], ["O", 0.0872, 0.3122, 0.8818], ["B", 0.9248, 0.0497, 0.5804], ["Si", 0.3081, 0.5337, 0.7497], ["O", 0.3779, 0.8651, 0.7566], ["O", 0.0686, 0.4863, 0.8401], ["O", 0.8375, 0.3462, 0.5861], ["Si", 0.5548, 0.3818, 0.8674], ["O", 0.8972, 0.672, 0.5339], ["Si", 0.1585, 0.718, 0.7302], ["Si", 0.5111, 0.6572, 0.5071], ["Si", 0.0228, 0.7508, 0.7989], ["O", 0.8667, 0.0448, 0.791], ["O", 0.0434, 0.7059, 0.9376], ["Si", 0.9644, 0.1343, 0.7901], ["Si", 0.568, 0.1422, 0.8617], ["O", 0.0687, 0.6231, 0.7217], ["O", 0.4645, 0.5964, 0.8509], ["O", 0.7035, 0.1805, 0.4845], ["O", 0.9113, 0.9712, 0.4678], ["O", 0.3058, 0.1359, 0.5269], ["O", 0.9887, 0.1444, 0.586], ["O", 0.7398, 0.4868, 0.9356], ["O", 0.5785, 0.1325, 0.817], ["O", 0.3081, 0.6637, 0.5577], ["Si", 0.2121, 0.1452, 0.492], ["Si", 0.6262, 0.4245, 0.643], ["O", 0.8232, 0.0683, 0.9207], ["O", 0.3998, 0.5811, 0.4996], ["O", 0.8553, 0.9782, 0.8574], ["Si", 0.8438, 0.4042, 0.9327], ["O", 0.8889, 0.4106, 0.9771], ["O", 0.678, 0.0072, 0.529], ["O", 0.3908, 0.8214, 0.5935], ["O", 0.8186, 0.4391, 0.5219], ["O", 0.6431, 0.4805, 0.8614], ["O", 0.1957, 0.9122, 0.8831], ["O", 0.9265, 0.4411, 0.9002], ["O", 0.93, 0.0269, 0.5418], ["O", 0.9416, 0.1762, 0.9652], ["O", 0.1231, 0.7722, 0.7703], ["Si", 0.6842, 0.6062, 0.9394], ["Si", 0.8337, 0.9221, 0.6921], ["O", 0.0487, 0.5687, 0.5903], ["O", 0.7957, 0.1836, 0.6322], ["O", 0.6474, 0.051, 0.8802], ["Si", 0.0675, 0.9129, 0.6913], ["O", 0.7182, 0.885, 0.8157], ["O", 0.4414, 0.1272, 0.8747], ["O", 0.2327, 0.7114, 0.4868], ["O", 0.9995, 0.4358, 0.7547], ["O", 0.3866, 0.0182, 0.7121], ["O", 0.1215, 0.5153, 0.9119], ["O", 0.6295, 0.5963, 0.9817], ["Si", 0.9516, 0.7976, 0.6377], ["B", 0.4247, 0.9193, 0.7254], ["O", 0.8953, 0.0431, 0.6794], ["O", 0.8384, 0.3991, 0.4497], ["O", 0.3219, 0.6104, 0.6267], ["O", 0.6236, 0.5017, 0.6061], ["O", 0.2334, 0.6269, 0.9612], ["Si", 0.6596, 0.1376, 0.5244], ["O", 0.2299, 0.0085, 0.477], ["Si", 0.3783, 0.688, 0.5953], ["O", 0.9159, 0.2441, 0.7707], ["O", 0.1996, 0.4921, 0.7731], ["O", 0.0155, 0.1636, 0.8319], ["O", 0.1622, 0.3133, 0.8123], ["Si", 0.423, 0.0841, 0.5217], ["Si", 0.8304, 0.7441, 0.565], ["O", 0.2205, 0.7017, 0.8909], ["O", 0.2834, 0.0541, 0.9192], ["O", 0.842, 0.8729, 0.9766], ["O", 0.0099, 0.6851, 0.6501], ["O", 0.9131, 0.2442, 0.5236], ["O", 0.7226, 0.1411, 0.9803], ["Si", 0.5044, 0.0729, 0.7861], ["O", 0.3527, 0.8921, 0.4412], ["Si", 0.1989, 0.7966, 0.8593], ["O", 0.1616, 0.8195, 0.7014], ["O", 0.4028, 0.5444, 0.7821], ["O", 0.0417, 0.8924, 0.6463], ["O", 0.1452, 0.5168, 0.6534], ["O", 0.0246, 0.4024, 0.5487], ["Si", 0.3189, 0.1512, 0.8898], ["O", 0.932, 0.4871, 0.6504], ["O", 0.7476, 0.8997, 0.7267], ["O", 0.7909, 0.2844, 0.9271], ["Si", 0.9633, 0.3182, 0.7362], ["Si", 0.1175, 0.4884, 0.5622], ["Si", 0.7657, 0.4677, 0.4819], ["Si", 0.0315, 0.5638, 0.6362], ["O", 0.4049, 0.0074, 0.8076], ["O", 0.8578, 0.0011, 0.605], ["O", 0.4857, 0.4067, 0.9059], ["O", 0.7077, 0.1952, 0.5619], ["B", 0.3288, 0.9731, 0.4668], ["O", 0.964, 0.6362, 0.7851], ["O", 0.6412, 0.3088, 0.6219], ["Si", 0.4036, 0.5038, 0.8254], ["Si", 0.8994, 0.3597, 0.5461], ["O", 0.6041, 0.6422, 0.9061], ["Si", 0.9729, 0.5648, 0.7458], ["O", 0.1791, 0.5333, 0.5242], ["O", 0.2149, 0.9022, 0.9505], ["O", 0.5968, 0.5955, 0.5349], ["O", 0.7483, 0.8663, 0.4636], ["O", 0.1144, 0.1486, 0.4483], ["O", 0.8429, 0.8175, 0.662], ["Si", 0.6218, 0.8841, 0.7373], ["Si", 0.8418, 0.9339, 0.8144], ["O", 0.927, 0.8408, 0.8026], ["O", 0.5273, 0.1611, 0.5251], ["Si", 0.1224, 0.1326, 0.7273], ["O", 0.3838, 0.3862, 0.9725], ["O", 0.5823, 0.9889, 0.7634], ["Si", 0.4756, 0.8614, 0.5606], ["O", 0.6575, 0.6851, 0.8339], ["O", 0.7745, 0.846, 0.5431], ["Si", 0.4023, 0.3747, 0.6841], ["Si", 0.7644, 0.9952, 0.8891], ["O", 0.0043, 0.5772, 0.4743], ["Si", 0.1741, 0.4452, 0.8147], ["O", 0.8653, 0.5589, 0.7184], ["O", 0.72, 0.9822, 0.6625], ["O", 0.7257, 0.4646, 0.6694], ["O", 0.425, 0.0312, 0.4768], ["Si", 0.1544, 0.6407, 0.9251], ["Si", 0.992, 0.1467, 0.5392], ["B", 0.8584, 0.8752, 0.4683], ["O", 0.7439, 0.8759, 0.9072], ["O", 0.7839, 0.6941, 0.9436], ["O", 0.9569, 0.8881, 0.7153], ["O", 0.3539, 0.4466, 0.7193], ["O", 0.5083, 0.2277, 0.9459], ["Si", 0.0516, 0.4408, 0.883], ["O", 0.2752, 0.6514, 0.732], ["O", 0.6251, 0.8313, 0.9654], ["Si", 0.1206, 0.2332, 0.846], ["O", 0.5173, 0.8744, 0.709], ["Si", 0.3727, 0.1476, 0.7233], ["Si", 0.39, 0.8755, 0.8025], ["O", 0.3206, 0.2654, 0.9132], ["O", 0.1218, 0.0335, 0.6974], ["O", 0.5625, 0.6628, 0.4638]]}, "definitions": "The barrier for holes is the channel's valence edge less the insulator's, and that for electrons is the insulator's conduction edge less the channel's. By our own rule, the glass's valence edge passes over one filled level for every 20 anions, which in oxides usually puts it 0.2 to 0.7 eV under the highest, and with nitrogen can put it further. Its conduction edge passes over up to as many empty levels that are spread over fewer than ten atoms.", "run_times": ["r²SCAN and HSE06 on the channel's crystal in our DFT code (8 atoms): 52 s on 16 vCPUs (AMD EPYC).", "melt, quench and vibrations of the glass with PET-MAD, 6 runs (118 atoms): 2,269 to 2,342 s each on 4 vCPUs (AMD EPYC).", "r²SCAN relaxation of the glass in our DFT code, 6 runs (118 atoms): 123 to 298 s each on 16 vCPUs (AMD EPYC).", "levels of the glass in our DFT code, once with HSE06 and twice with dielectric-dependent PBE0, 6 runs (118 atoms): 240 to 403 s each on 16 vCPUs (AMD EPYC, Intel Xeon).", "melt and quench of the insulator on the channel with PET-MAD, 10 runs (274 atoms): 779 to 1,994 s each on 16 vCPUs (AMD EPYC, Intel Xeon).", "r²SCAN relaxation of the stack in our DFT code, 10 runs (274 atoms): 338 to 673 s each on 16 vCPUs (AMD EPYC, Intel Xeon)."]}